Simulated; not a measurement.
{"formula": "CeHf7O16", "space_group": "P1", "property": "Bader charges", "method": {"name": "r²SCAN, with Bader's analysis of the density", "program": "our DFT code", "known_error": "In our tests on over 100 crystals, our DFT code's and VASP's mean charges of an element differed by 0.01 e in the median, and by about 0.3 e at most, in perchlorates, where our DFT code's match a calculation with all the electrons."}, "notes": ["Sites are numbered by element in the order of the structure's list, and are given only where an element's atoms differ by 0.05 e or more.", "A Bader charge is not an oxidation state: in a salt it's usually smaller, and in an alloy it also counts how the atoms share the space.", "Our own script averages the atoms' charges, and gives any maximum of the density on a bond between two like atoms of a non-metal or metalloid to those atoms.", "The values leave out spin–orbit coupling.", "The remaining notes are on the crystal's structure and ground state.", "The gap in r²SCAN is typically 20 to 30% too narrow, by our tests.", "With spin–orbit coupling a gap in r²SCAN is usually too narrow, so it needn't be nearer the real one than the gap without."], "caution": "The crystal's structure or ground state is in some doubt; see the notes after the results.", "values": {"mean_charges_e": {"Ce": 2.41, "Hf": 2.74, "O": -1.35}, "charges_of_unlike_sites_e": {"O1": -1.28, "O2": -1.32, "O3": -1.35, "O4": -1.36, "O5": -1.36, "O6": -1.36, "O7": -1.35, "O8": -1.38, "O9": -1.36, "O10": -1.38, "O11": -1.31, "O12": -1.37, "O13": -1.31, "O14": -1.37, "O15": -1.37, "O16": -1.34}, "mean_basin_volumes_Å3": {"Ce": 14.5, "Hf": 9.9, "O": 12.0}}, "structure": {"cell": {"a": 7.175, "b": 7.263, "c": 7.323, "alpha": 60.39, "beta": 60.82, "gamma": 89.68}, "sites": [["Ce", "1a", 0.0023, 0.0022, -0.0019], ["Hf", "1a", 0.0262, 0.5426, 0.9484], ["Hf", "1a", 0.0468, 0.026, 0.4463], ["Hf", "1a", 0.4942, 0.0048, 0.5104], ["Hf", "1a", 0.5095, 0.4938, 0.0093], ["Hf", "1a", 0.522, 0.0413, 0.9453], ["Hf", "1a", 0.5367, 0.5188, 0.4494], ["Hf", "1a", 0.9918, 0.5157, 0.5098], ["O", "1a", 0.0025, 0.3403, 0.8346], ["O", "1a", 0.1247, 0.8931, 0.7357], ["O", "1a", 0.1734, 0.8742, 0.2228], ["O", "1a", 0.1776, 0.3576, 0.1166], ["O", "1a", 0.3072, 0.4824, 0.3537], ["O", "1a", 0.3712, 0.6757, 0.6178], ["O", "1a", 0.4018, 0.1703, 0.697], ["O", "1a", 0.4065, 0.116, 0.2439], ["O", "1a", 0.4896, 0.8112, 0.8515], ["O", "1a", 0.6162, 0.3974, 0.7494], ["O", "1a", 0.6561, 0.8439, 0.1289], ["O", "1a", 0.6726, 0.3887, 0.2016], ["O", "1a", 0.8153, 0.0088, 0.3499], ["O", "1a", 0.8731, 0.1701, 0.6353], ["O", "1a", 0.8761, 0.6771, 0.7083], ["O", "1a", 0.8963, 0.6036, 0.2544]], "relaxed_in": "r²SCAN", "starting_structure": "an ordered model of a disordered alloy, made by putting other elements into a structure from the Materials Project or the Crystallography Open Database and relaxing it with the learned potential PET-OMat"}, "ground_state": {"method": "r²SCAN", "program": "our DFT code", "energy_above_hull_meV_per_atom": 44, "magnetic_order": "none"}, "notes_on_the_results": {"notes": ["The remaining notes are on the crystal's structure and ground state.", "The ground state's band edges weren't searched for again with spin–orbit coupling, so its gap with that may be too wide."]}, "run_times": {"this_property": ["Our DFT code, r²SCAN single point with Bader charges (24 atoms, 150 k-points): 49 s on 16 vCPUs (AMD EPYC)."]}}